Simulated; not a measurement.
{"formula": "K3Li3MgBr8", "space_group": "R-3m", "property": "effective masses", "method": {"name": "r²SCAN+rVV10 without spin–orbit coupling or phonons, as the bare bands' conductivity masses, averaged over each edge's carriers at 300 K", "program": "The DFT code and BoltzTraP2 26.3.1", "known_error": "In our tests against HSE06 with spin–orbit coupling, r²SCAN's mean masses were 8% off for the electrons of 12 semiconductors and 13% off for the holes of nine, which were mostly too light."}, "notes": ["A carrier's mass is the harmonic mean over directions.", "The distance to the next band is the least at one k-point, among the states within 0.1 eV of the edge.", "Spin–orbit coupling splits a degenerate valence top, and can make the holes' density-of-states mass lighter.", "The remaining notes are on the crystal's structure and ground state.", "The gap of a halide in r²SCAN+rVV10 is typically 25 to 35% too narrow, by our tests."], "structure": {"cell": {"a": 8.071, "c": 22.181}, "sites": [["K", "9d", 0.5, 0, 0.5], ["Li", "9e", 0.5, 0, 0], ["Mg", "3a", 0, 0, 0], ["Br", "6c", 0, 0, 0.2656], ["Br", "18h", 0.1625, 0.8375, 0.0665]], "relaxed_in": "r²SCAN+rVV10", "starting_structure": "a calculated one from the Alexandria database"}, "values": {"electron_mass_mₑ": 0.39, "electron_masses_by_direction_mₑ": {"in the ab plane": 0.4, "along c": 0.36}, "electron_density_of_states_mass_mₑ": 0.38, "effective_density_of_conduction_states_at_300_K_per_cm3": 5.9e+18, "conduction_bottom_at": "Γ", "distance_to_the_next_conduction_band_eV": 1.01, "hole_mass_mₑ": 2.8, "hole_masses_by_direction_mₑ": {"in the ab plane": 2.1, "along c": 7.9}, "hole_density_of_states_mass_mₑ": 7.4, "effective_density_of_valence_states_at_300_K_per_cm3": 5.1e+20, "valence_top_at": "Γ", "distance_to_the_next_valence_band_eV": 0.0}, "ground_state": {"method": "r²SCAN+rVV10", "program": "dft", "energy_above_hull_meV_per_atom": 39, "magnetic_order": "none"}, "notes_on_the_results": {"notes": ["Two bands meet at the valence top, to within 5 meV."]}, "run_times": {"this_property": ["r²SCAN+rVV10 single point with band energies, 2 runs (15 atoms, 25 k-points): 12 s (bands at 1 k-point) and 17 s (bands at 19 k-points) on 4 vCPUs (Intel Xeon).", "r²SCAN+rVV10 single point with band energies, 5 runs (15 atoms, 25 k-points): from 4 s (bands at 22 k-points) to 39 s (bands at 320 k-points) on 16 vCPUs, summing to 1.9 min.", "BoltzTraP2, band interpolation and Boltzmann transport (15 atoms, 10 bands, 392 irreducible k-points): 9 s on 4 vCPUs (AMD EPYC).", "Together these used 33 vCPU-minutes."]}}